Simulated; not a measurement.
{"formula": "C16H16NOP", "space_group": "P2_1", "property": "orbital make-up of the electronic states", "method": {"name": "r²SCAN+rVV10, with Löwdin's projections of the states", "program": "our DFT code", "known_error": "In our tests on 61 crystals, our DFT code and VASP agreed within 0.05 eV on a centre and 1 point on a share nine times in ten, but another choice of orbitals often changes a share by 10 to 60% of itself, and typically moves a centre by 0.1 eV, or by 0.3 for an early metal's d and 0.7 for a metal's p."}, "notes": ["Our DFT code projects the states on free atoms' orbitals, made orthogonal by Löwdin's method, and our own script averages over energy, so counts and shares are approximate.", "A shell's centre is the mean energy of the middle 80% of its filled states, over all its element's atoms, and its marks are the means around their 10% and 90% points. Its count includes its share of the bonds, so a formally empty shell has one too.", "Energies are from the valence-band top, and states are counted down to −12 eV. A shell may have gaps between its marks, so its centre is a mean and needn't be a level. Weight in a distant band can pull a mark far out, and the centre too.", "The shares of the highest filled and the lowest empty state are means over any states that are degenerate with them. Those within 0.3 eV can differ, since a flatter band nearby can outweigh that state.", "The rest of the states lies in shells that aren't named, such as most elements' outer s, or in no orbital, as between the atoms.", "The remaining notes are on the crystal's structure and ground state.", "In a crystal of molecules, the gap in r²SCAN+rVV10 was typically 35 to 45% narrower than by G₀W₀ in our tests."], "caution": "Some of these results are doubtful; see the notes after them.", "values": {"filled_shells": {"C 2p": {"electrons_per_atom": 2.9, "centre_eV": -5.12, "lower_mark_eV": -9.5, "upper_mark_eV": -1.3}, "H 1s": {"electrons_per_atom": 0.7, "centre_eV": -5.87, "lower_mark_eV": -10.0, "upper_mark_eV": -3.3}, "P 3p": {"electrons_per_atom": 3.1, "centre_eV": -1.88, "lower_mark_eV": -5.5, "upper_mark_eV": 0.0}, "O 2p": {"electrons_per_atom": 4.2, "centre_eV": -5.04, "lower_mark_eV": -8.5, "upper_mark_eV": -1.6}, "N 2p": {"electrons_per_atom": 3.1, "centre_eV": -5.99, "lower_mark_eV": -10.5, "upper_mark_eV": -1.0}}, "shares_within_0.3_eV_of_the_valence_band_top_percent": {"C 2p": 43, "P 3p": 40, "N 2p": 14, "H 1s": 1, "the rest": 1}, "shares_within_0.3_eV_of_the_conduction_band_bottom_percent": {"C 2p": 74, "P 3p": 12, "N 2p": 5, "H 1s": 1, "the rest": 7}, "shares_of_the_highest_filled_state_percent": {"C 2p": 44, "P 3p": 36, "N 2p": 17, "O 2p": 1, "H 1s": 1, "the rest": 1}, "shares_of_the_lowest_empty_state_percent": {"C 2p": 71, "P 3p": 15, "N 2p": 6, "H 1s": 2, "the rest": 6}}, "structure": {"cell": {"a": 7.668, "b": 7.955, "c": 11.017, "beta": 94.4}, "sites": [["C", "2a", -0.0092, 0, 0.2286], ["C", "2a", 0.044, 0.8271, 0.0145], ["C", "2a", 0.1123, 0.3115, 0.9305], ["C", "2a", 0.141, 0.395, 0.8228], ["C", "2a", 0.1473, 0.0179, 0.1748], ["C", "2a", 0.1663, 0.1417, 0.6314], ["C", "2a", 0.1749, 0.9302, 0.0683], ["C", "2a", 0.2449, 0.5268, 0.2697], ["C", "2a", 0.273, 0.3868, 0.3462], ["C", "2a", 0.3113, 0.3652, 0.7661], ["C", "2a", 0.368, 0.5058, 0.6846], ["C", "2a", 0.3721, 0.8479, 0.9231], ["C", "2a", 0.3791, 0.638, 0.2517], ["C", "2a", 0.4239, 0.9649, 0.6139], ["C", "2a", 0.4559, 0.1067, 0.6899], ["C", "2a", 0.4366, 0.3553, 0.4033], ["H", "2a", 0.0272, 0.5679, 0.688], ["H", "2a", 0.0451, 0.2114, 0.6312], ["H", "2a", 0.0614, 0.7583, 0.9316], ["H", "2a", 0.1165, 0.5492, 0.2242], ["H", "2a", 0.2141, 0.2308, 0.9722], ["H", "2a", 0.1648, 0.304, 0.3621], ["H", "2a", 0.2502, 0.0984, 0.215], ["H", "2a", 0.2762, 0.5226, 0.6047], ["H", "2a", 0.283, 0.8759, 0.8432], ["H", "2a", 0.3777, 0.624, 0.7347], ["H", "2a", 0.3623, 0.7145, 0.9464], ["H", "2a", 0.3555, 0.7468, 0.1943], ["H", "2a", 0.4117, 0.3487, 0.8409], ["H", "2a", 0.4958, 0.4774, 0.6524], ["H", "2a", 0.4569, 0.2467, 0.4623], ["H", "2a", 0.5053, 0.8781, 0.9031], ["P", "2a", 0.2011, 0.9576, 0.5539], ["O", "2a", 0.3349, 0.9507, 0.0241], ["N", "2a", 0.3076, 0.2033, 0.6985]], "relaxed_in": "r²SCAN+rVV10", "starting_structure": "a measured one from the Crystallography Open Database"}, "ground_state": {"method": "r²SCAN+rVV10", "program": "our DFT code", "energy_above_hull_meV_per_atom": 208, "magnetic_order": "none"}, "notes_on_the_results": {"notes": ["What a shell has below the lowest energy that is counted, as in the 2s bands of N, O and F, is left out, so its count can be short. That limit may run through a band here, so the marks and centres of H 1s and N 2p may depend on it."]}, "run_times": {"this_property": ["Our DFT code, r²SCAN+rVV10 single point with density of states (70 atoms, 48 k-points, 280-point k-mesh for the density of states): 4.3 min on 16 vCPUs (Intel Xeon)."]}}